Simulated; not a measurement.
{"formula": "Ca2SiB2O7", "space_group": "P-42_1m", "property": "point defect", "of": {"defect": "P on Si's site"}, "method": {"name": "r²SCAN supercell at one k-point, searched from several starting structures in PBEsol, corrected for its size, and set against HSE06's band edges", "program": "VASP 6.6.1, with our DFT code for the band edges and the permittivity, and pydefect 0.10.1 for the correction"}, "notes": ["Charges from +1 to −3 were calculated, in a supercell of 96 atoms whose images lie 10.0 Å apart. There, at one mean-value k-point, away from Γ, VASP relaxed 17 defect structures with PBEsol, and then, with r²SCAN, the best at each charge that the defect held. A relaxation stops, often at its first step in the second functional, once it is predicted to gain under 4 meV more in the first or 8 meV in the second, and that gain is counted. One that runs out of steps may have up to 50 meV left. The size correction (after Kumagai and Oba) uses a static permittivity of 7.6 to 9.4 by axis.", "The remaining notes are on the crystal's structure and ground state.", "The gap in r²SCAN is typically 20 to 30% too narrow, by our tests."], "caution": "Some of these results are doubtful; see the notes after them.", "values": {"host_band_gap_eV": 7.72, "stable_charges": [1, -1, -2, -3], "transition_levels": [{"charges": "+1/-1", "above_valence_band_eV": 5.53, "below_conduction_band_eV": 2.19}, {"charges": "-1/-2", "above_valence_band_eV": 6.8, "below_conduction_band_eV": 0.92}, {"charges": "-2/-3", "above_valence_band_eV": 6.81, "below_conduction_band_eV": 0.92}], "formation_energy_with_fermi_level_at_valence_band_top_eV": {"+1": -2.76, "0": 3.44, "-1": 8.31, "-2": 15.11, "-3": 21.92}, "formation_energy_with_fermi_level_in_mid_gap_eV": 1.1, "growth_for_these_energies": {"favours_the_defect": "most", "chemical_potentials_from_elements_at_0_K_eV": {"P": -0.02, "Si": -1.55}, "in_equilibrium_with": ["solid CaB₂O₄ from the Materials Project", "solid BP from the Materials Project", "solid Ca₃(PO₄)₂ from the Materials Project", "solid CaSi₂B₂O₈ from the Materials Project"]}, "unpaired_electrons": {"+1": 0, "-1": 0, "-2": 1, "-3": 0}, "capture_of_a_carrier": {"charge_before": -2, "captures": "hole", "zero_phonon_line_eV": 6.8, "relaxation_energy_eV": 2.18, "mean_phonon_energy_meV": 60, "huang_rhys_factor": 36.5, "classical_barrier_to_nonradiative_capture_eV": 2.46, "emission_peak_if_radiative_eV": 4.62, "emission_width_at_300_K_eV": 0.94}}, "structure": {"cell": {"a": 7.103, "c": 4.806}, "sites": [["Ca", "4e", 0.1604, 0.6604, 0.4895], ["Si", "2a", 0, 0, 0], ["B", "4e", 0.3671, 0.8671, 0.0381], ["O", "2c", 0, 0.5, 0.8413], ["O", "4e", 0.3559, 0.8559, 0.7513], ["O", "8f", 0.0788, 0.1763, 0.813]], "relaxed_in": "r²SCAN", "starting_structure": "a measured one from the Crystallography Open Database"}, "ground_state": {"method": "r²SCAN", "program": "our DFT code", "energy_above_hull_meV_per_atom": 0, "magnetic_order": "none"}, "notes_on_the_results": {"notes": ["Aligned by the mean electrostatic potential, HSE06's valence-band top lies 0.83 eV below r²SCAN's, and its conduction-band bottom 0.28 eV above r²SCAN's, whose gap is 6.62 eV with the supercell's settings. Unless it is said below, a deep level stays put while those edges move, so its depth changes by that edge's shift.", "The level (+1/−1) takes more than one electron at once (negative U), and there the charge 0 lies 0.66 eV higher.", "At a charge of +1, it has 4 O at 1.54 Å, where Si had 4 O at 1.64 Å. At a charge of −1, it has 4 O at 1.71 Å, where Si had 4 O at 1.64 Å, and lies 0.5 Å off the site. At a charge of −2, with one unpaired electron and 57% of the atoms' spin on one P, it has 3 O at 1.72 to 1.75 Å, where Si had 4 O at 1.64 Å (of which 1 O is now 2.41 Å away), and lies 0.8 Å off the site, and one O atom has moved 0.9 Å off its site. At a charge of −3, it has 3 O at 1.75 to 1.86 Å, where Si had 4 O at 1.64 Å (of which 1 O is now 2.66 Å away), and lies 0.9 Å off the site, and one O atom has moved 1.0 Å off its site.", "At a charge of −2 the defect can capture a hole from the valence-band top, which frees 6.80 eV. The atoms then move, by 4.2 amu^½ Å in mass-weighted distance, and give 2.18 eV to phonons, so the emission peaks at 4.62 eV. Of that relaxation, 0.46 eV is the correction for the cell's size, mostly for the ions' polarisation beyond it. The motion and its forces are only those within the cell. By the forces that set off that motion, the phonons' mean energy is 60 meV, and so the Huang–Rhys factor is 36. That makes the band 0.85 eV wide at half its height in the cold, and 0.94 eV at 300 K. The two states' parabolas cross 2.5 eV up, which is the classical barrier to capture without light. Any error in HSE06's gap passes into these energies. Stiff modes rule the phonons' mean energy, so the Huang–Rhys factor is a lower bound. The hole is taken from its band's edge, though by this method it first traps itself in this crystal, by 1.10 eV, which would lower the zero-phonon line by as much. In our tests in GaN, this method's emission peaks were 0.15 to 0.9 eV too low.", "O₂ is taken as no richer than at 1000 K and 1 bar, and all else is at 0 K. With the Fermi level less than 2.76 eV above the valence-band top, or less than 0.42 eV below the conduction-band bottom, its energy is below zero, so it would form until it had pushed the Fermi level back.", "The size correction reaches 1.9 eV, so the energy at a charge of −3 is less sure. The charge −2 is stable by only 0.01 eV, which is within this method's error, so it may not be stable at all. Only the nearest neighbours are listed, so longer bonds may be left out. HSE06 often makes so wide a gap too narrow, by a few tenths of an eV or, in the widest, by over 2 eV, so levels may lie further from one edge or both than is given, and one just inside the true gap may be missed. The edges' error also passes into the formation energies of charged states, and of those with a shallow or localised carrier."], "on_the_method": {"known_error": "Twenty donors' levels were 0.15 eV from measured ones on average, but the seven deeper than 0.1 eV were 0.4 off and the worst 1.4; formation energies were 0.5 eV off for Schottky and Frenkel pairs, nearly all in halides, and a like calculation of neutral oxygen vacancies was 0.8 eV off."}}, "run_times": {"this_property": ["Our DFT code, r²SCAN single point (24 atoms, 48 k-points): 16 s on 4 vCPUs (Intel Xeon).", "Our DFT code, HSE06 single point with band energies (24 atoms, 36 k-points, bands at 1 k-point): 24 s on 16 vCPUs (AMD EPYC).", "Our DFT code, r²SCAN single point with band energies (24 atoms, 108 k-points, bands at 4 k-points): 21 s on 4 vCPUs (Intel Xeon).", "Our DFT code, r²SCAN DFPT Γ-point phonons, permittivity and Born charges with their ground state (24 atoms, 48 k-points, further k-points of its own for the field's response): 52 s on 16 vCPUs (AMD EPYC).", "pydefect, finite-size charge corrections, 20 runs: 1 to 2 s each on 4 vCPUs (AMD EPYC), summing to 29 s.", "Its runs, timed or not, include those on the perfect crystal, and any on an element, but not those behind its hull of competing phases."]}}